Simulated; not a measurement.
{"property": "XPS core-level shifts at a defect", "host": "α-Al₂O₃", "formula": "Al2O3", "space_group": "R-3c", "defect": "C on a site of O", "symbol": "C_O(+2)", "charge": 2, "series": ["Core-level shifts of C in α-Al₂O₃", "Core-level shifts of the host's atoms around a guest on a site of O in α-Al₂O₃"], "method": "Every value is calculated by DFT, and not measured, in the plane-wave PAW program VASP 6.6.1. The cell has 190 sites, on a lattice from r²SCAN in our DFT code, with one mean-value k-point, a cutoff of 410 eV and the PAW files Al_GW, C and O. The start is the lowest state of this charge in an earlier search of many sites, shapes and spins, in r²SCAN and HSE06. Its relaxation is in the meta-GGA r²SCAN, as a closed shell. That state's bonds, charges and core levels are used to choose at most three atoms, within 5.5 Å of the defect. On that structure, r²SCAN, the screened hybrid HSE06 and the GGA PBEsol give each one's binding energy as the difference of two total energies (ΔSCF), without and with a whole core hole. Its electron leaves the cell, the valence electrons relax, and the atoms and the other core electrons are held. The hole has no spin, and there is no spin–orbit coupling. Such an energy holds a constant of the PAW file, so only its shift is given, from a reference in the same supercell. Our own code aligns each cell with the perfect one by its far atoms' core levels, and takes out the potential of a charged defect's images, as Kumagai and Oba's point charges (Phys. Rev. B 89, 195205) in the crystal's calculated static permittivity. Bader charges are from critic2, with the smooth valence density summed in the whole density's basins, so they can differ from all-electron ones. The warm-ups start from neutral atoms' density, which in a charged cell draws a harmless warning from VASP's mixer (BRMIX).", "definitions": "A positive shift is to a higher binding energy. It's that between two peaks of one sample, with one Fermi level, in the limit of few defects. A defect that moves the Fermi level also moves all the peaks together, which isn't counted. A charged defect's own potential is counted, with no screening by free carriers or by a nearby defect of the other sign. The initial-state part is from the Kohn–Sham core level in the ground state, and the screening part is the rest, which is negative where the electrons screen the hole better than at the reference. The final state is the one that an SCF with a closed shell reached, and there are no satellites, widths or intensities. Few atoms lie beside a dilute defect, so a shift doesn't show that its peak could be seen. A small v is a vacancy.", "lab_check": "This method missed its lab check, whose mark was a mean miss of 25%. On 36 shifts of a host's atom with one or two known bonds changed, r²SCAN's mean miss was 0.63 eV, or 56% of the measured shifts' mean size (59% in HSE06 and 52% in PBEsol). Of the 34 that were measured at 0.3 eV or more, it gave 33 the right sign and 1 almost no shift, but it gave the smaller shift of Si–H in silicon the wrong sign. All are lines of O, C, Si, Ge or As, so no metal's line was checked, and none was measured at a lone defect in a bulk crystal. They are of the same bond at a surface, at an interface or in a film, where its strain, screening and charge differ. Our shift was too large in 13 of the 14 where our defect was charged (mostly O–H), and too small in 15 of the 22 where it was neutral. On 6 shifts between two forms of a guest, mostly in heavily doped or implanted samples, r²SCAN's mean miss was 2.55 eV (89%), with every sign right. Most of that miss is from two shifts in SiO₂ between forms of opposite charge, which it made about 2.5 times too large.", "known_error": "In our tests in r²SCAN, a cell about twice as large moved 35 shifts at 16 charged defects by a mean 0.02 eV (1.5% of their mean size) and at most 0.08, and 12 shifts at 6 neutral ones by a mean 0.04 eV (6%) and at most 0.15, at a deep defect in silicon. A cutoff of 600 eV with harder PAW files for the light elements moved 20 shifts by a mean 0.01 eV (0.7%). Like atoms' core levels in the perfect cells differ by up to 0.04 eV, and mostly by under 0.01, so a shift of under 0.1 eV means little. Searching 61 defects again, with three times the random moves, found a lower state at 7 of their 183 stable charges (4%).", "notes": ["In our tests on a few gas molecules, the frozen core of this PAW file for Al put two Al 2p shifts a mean 0.15 eV (12%) off all-electron ΔSCF's in PySCF."], "lines": [{"line": "C 1s", "atom": "C1", "which": "the defect's own C", "neighbours_in_r²SCAN": "2 O at 1.54 to 1.60 Å and 3 Al at 2.02 to 2.14 Å", "Bader_charge_in_r²SCAN_e": -0.53, "against": "the line of C_Al(+1) in the same crystal", "note": "With the hole in the reference the lowest empty level lies only 0.16 eV in r²SCAN and 0.14 eV in PBEsol above the highest filled one, at this k-point. So some charge may have fallen towards that hole, or another final state may lie close by, and this shift is less sure.", "shift_eV": {"r²SCAN": -5.07, "HSE06": -5.28, "PBEsol": -4.51}, "agreement_between_methods": "The three methods agree on the sign. They span 0.77 eV, or 16% of their mean size.", "parts_in_r²SCAN_eV": {"initial_state": -4.68, "screening": -0.39}, "alignment_and_images_included_in_r²SCAN_eV": 0.38, "reference_sites_in_r²SCAN": [{"neighbours": "3 O at 1.30 Å", "Bader_charge_e": 2.31}]}, {"line": "Al 2p", "atom": "Al5", "which": "the Al whose bonds the defect changes most, or one of several such, which is on or near a site of its own, 2.0 Å from the nearest part of the defect", "neighbours_in_r²SCAN": "5 O at 1.78 to 2.01 Å and 1 C at 2.06 Å", "Bader_charge_in_r²SCAN_e": 2.48, "against": "the line of Al in the perfect crystal", "shift_eV": {"r²SCAN": 0.74, "HSE06": 0.76, "PBEsol": 0.72}, "agreement_between_methods": "The three methods agree on the sign. They span 0.04 eV, or 5% of their mean size.", "parts_in_r²SCAN_eV": {"initial_state": 0.93, "screening": -0.19}, "alignment_and_images_included_in_r²SCAN_eV": 0.66, "reference_sites_in_r²SCAN": [{"neighbours": "6 O at 1.86 to 1.97 Å", "Bader_charge_e": 2.51}]}, {"line": "O 1s", "atom": "O3", "which": "the O whose bonds the defect changes most, or one of several such, which is on or near a site of its own, 1.6 Å from the nearest part of the defect", "neighbours_in_r²SCAN": "1 C at 1.60 Å and 3 Al at 1.91 to 1.98 Å", "Bader_charge_in_r²SCAN_e": -1.4, "against": "the line of O in the perfect crystal", "shift_eV": {"r²SCAN": 2.17, "HSE06": 2.21, "PBEsol": 2.18}, "agreement_between_methods": "The three methods agree on the sign. They span 0.04 eV, or 2% of their mean size.", "parts_in_r²SCAN_eV": {"initial_state": 2.73, "screening": -0.56}, "alignment_and_images_included_in_r²SCAN_eV": 0.66, "reference_sites_in_r²SCAN": [{"neighbours": "4 Al at 1.86 to 1.97 Å", "Bader_charge_e": -1.67}]}], "structure_in_r²SCAN": {"shape": "One C lies between the sites, with 2 O at 1.54 to 1.60 Å and 3 Al at 2.02 to 2.14 Å. A 4-fold site of O is empty, 1.02 Å from the C. Of the host's other atoms, these have drawn apart: Al–O from 1.97 to 2.63 Å.", "largest_force_eV_per_Å": 0.01, "triplet_above_the_closed_shell_at_this_structure_and_k_point_eV": 3.29, "nearest_and_most_shifted_atoms": {"columns": "atom, x, y and z (Å from the defect's middle), Bader charge (e), and initial-state shift (eV; Al 2p, C 1s and O 1s) from its own site in the perfect crystal, or for one of the defect's own atoms from its reference", "rows": ["C1 -0.212 -0.232 -0.405 -0.53 -4.68", "O2 0.672 -1.014 -1.400 -1.40 +2.77", "O3 -1.324 0.165 -1.485 -1.40 +2.73", "Al4 -0.828 -1.268 1.214 +2.48 +0.25", "Al5 -0.714 1.765 -0.490 +2.48 +0.93", "Al6 1.744 0.437 -0.955 +2.49 +0.88", "Al7 1.773 0.210 1.844 +2.49 +0.89", "O8 2.335 -0.960 0.436 -1.66 +0.98", "O9 2.361 1.504 0.409 -1.68 +1.12", "Al10 -0.761 -1.210 -2.682 +2.51 +1.07", "O11 0.733 -1.132 2.518 -1.67 +0.80", "O12 0.766 1.706 -1.846 -1.68 +0.80", "O13 -2.517 -1.095 0.479 -1.67 +0.38", "O14 0.916 1.675 2.507 -1.67 +0.84", "O15 0.019 -2.732 0.443 -1.67 +0.49", "O16 -1.430 0.107 2.526 -1.67 +0.69", "O17 -1.421 2.861 -1.791 -1.68 +1.01", "O18 0.056 -2.392 -3.892 -1.67 +1.04", "O19 3.039 -2.448 -1.748 -1.67 +0.99"]}, "references": {"C_Al(+1)": "One C lies 0.86 Å from a 6-fold site of Al, with 3 O at 1.30 Å."}, "primitive_cell_Å": ["-4.7596 0.0000 0.0000", "2.3798 -4.1219 0.0000", "-2.3798 1.3740 4.3321"], "supercell_matrix": [[-2, -3, -1], [0, 2, -1], [3, 0, -1]], "nearest_image_Å": 12.7}, "run_times": ["r²SCAN relaxation in VASP, with core levels and a triplet's single point, 2 runs (190 atoms): 694 to 756 s each on 16 vCPUs (AMD EPYC, Intel Xeon).", "r²SCAN relaxation of the perfect cell in VASP, with core levels and Bader charges (190 atoms): 284 s on 16 vCPUs (AMD EPYC).", "r²SCAN single point in VASP, and its Bader charges in critic2, 3 runs (190 atoms): 224 to 300 s each on 16 vCPUs (AMD EPYC).", "r²SCAN single points without a core hole and with each, in VASP, from a semilocal warm-up, 4 runs (190 atoms): 305 to 699 s each on 16 vCPUs (AMD EPYC).", "HSE06 single point without a core hole, in VASP, from a semilocal warm-up, 3 runs (190 atoms): 979 to 1,234 s each on 16 vCPUs (AMD EPYC).", "HSE06 single point with a core hole, in VASP, from a semilocal warm-up, 6 runs (190 atoms): 657 to 1,529 s each on 16 vCPUs (AMD EPYC, Intel Xeon).", "PBEsol single points without a core hole and with each, in VASP, from a semilocal warm-up, 4 runs (190 atoms): 150 to 344 s each on 16 vCPUs (AMD EPYC).", "PBEsol single point without a core hole, in VASP, from a semilocal warm-up (190 atoms): 63 s on 16 vCPUs (Intel Xeon)."]}